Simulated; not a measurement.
{"step": "NH3* → NH2* + H*", "covered_by": "AlCl*, 6 in the cell, or 6.6 a nm²", "face": "CoAl(110)", "about": "Part of a network of reactions for the thermal atomic layer deposition of CoAl on itself. The slab was cut from the crystal at rev-vdW-DF2's lattice (a = 2.839 Å), and is 6.2 Å thick, with its lowest 50% of atoms held and Al and Co outermost. It's the face that NiAl and RhAl have lowest in rev-vdW-DF2, and its surface energy is 5% above that of CoAl's own lowest, (210), at the middle of the film's range of chemical potentials. In rev-vdW-DF2's tests of this slab with Cl, CO and an adatom, a finer k-mesh than the energies' moved an energy of adsorption by up to 0.02 eV (0.8%), a wider cell (where the site was the same) by 0.006 eV (0.3%), and more held layers by 0.04 eV (1.9%), where the percentages are of those energies' mean size. The clean slab has no moment in rev-vdW-DF2, but r²SCAN+rVV10 has a magnetic state that is 41 meV an atom lower, which isn't used.", "method": "Plane-wave PAW DFT in our DFT code. rev-vdW-DF2 made the structures and vibrations, from starts that learned potentials proposed, and r²SCAN+rVV10, optB88-vdW and RPBE are single points on those structures. optB88-vdW is close kin to rev-vdW-DF2, so their agreement shows little. RPBE has no dispersion, so it binds large fragments too weakly, to the slab and to each other. A star marks what is adsorbed. Energies are electronic, with no zero-point energy unless they say so. PET-MAD ran with D3 dispersion. The slab is Al32Co32, with its lowest 32 atoms held, in a cell of 0.91 nm² by 22.5 Å, with a dipole correction. Its k-mesh is 2×2 shifted for structures and 3×3 shifted for energies, which are extrapolated from a Gaussian smearing of 0.2 eV. Each energy had a search for lower electronic states. rev-vdW-DF2's also tested for a magnet, and the other methods have spin only where it found one. In a bond or a structure the slab's atoms are marked (s) and the layer's (l), and z is from the slab's highest atom under the layer alone. Atoms count as bonded within 1.22 times the sum of their covalent radii plus 0.1 Å, and hollows of different stacking aren't told apart. Wavenumbers are with the slab held still, so by the reduced mass the stretch of a bond to one of its atoms is too low, by up to about half where that atom is much the lighter. The layer is held still too, so the stretch of a heavy atom's bond to one of its light atoms can be several times too low. The layer's copies are spectators, and whatever the equation names is added to them. Every structure has that same count, which stay whole on the slab but are arranged anew, and its energy is taken against the layer alone, as its own search arranged it, which needn't be the lowest way. What is added can squeeze the spectators into the rest of a small cell, which can cost more than on a wide face at this coverage. Only a metal atom that is added, bare or in a complex, may bond to spectators, and not if one of its ligands is their like. Any other bond to one counts as another species, and so as another step. Whether such a layer would form, or last at a process's temperature, isn't tested here. Each reactant and product is at its lowest found, in a cell of its own with the whole layer.", "the_layer_alone_in_rev-vdW-DF2": {"copies_by_their_bonds": {"Al to 2 Al and 2 Co": 6}, "contacts_of_bonding_length_between_copies": {"Al–Cl": 6, "Al–Al": 4}}, "search": "The learned potential PET-MAD began 18 scans and 40 guesses with the bonds half made, tried tops in 112 further arrangements of the spectators, and refined the lowest. DFT tried 3 of its lowest paths, and a lower one may exist. Moves between sites, of the spectators too, are taken to be faster than the step.", "known_errors": ["Against 15 barriers of small molecules on Ru, Rh, Ir and NiAl, derived from measurements (three are those of functionals that match molecular beams, one of them RPBE), the mean absolute error was 0.41 eV (46% of the mean size) in rev-vdW-DF2, 0.50 (55%) in r²SCAN+rVV10, 0.35 (39%) in optB88-vdW and 0.16 (18%) in RPBE. On average rev-vdW-DF2 put the 7 from the gas 0.56 eV (77%) too low, the 5 splittings on the surface 0.29 eV (31%) too low and the 3 recombinations 0.28 eV (22%) too high. In rev-vdW-DF2, 29 differences between them of over 0.2 eV (0.87 on average) were 58% off, and 86% had the right sign. So rev-vdW-DF2 missed our pass mark (0.2 eV and 25%, with differences under 50% off and 85% right in sign). RPBE met it. Trends between faces are barely tested. No measured case had a halogen, a precursor or a large ligand, or was on Mo or a silicide.", "That check is of clean faces. Among spectators only two values were checked, water's binding among O on Ru and CO's barrier to burning among O on Rh (with 0.44 of a layer, against the measured 0.5), and the mean absolute error was 0.18 eV (20% of the mean size) in rev-vdW-DF2, 0.33 (37%) in r²SCAN+rVV10, 0.18 (21%) in optB88-vdW and 0.27 (30%) in RPBE. These are too few for a pass.", "A lower arrangement may exist. A fragment that is no step's reactant has seldom had such a start.", "Of 161 random states and tops on covered faces, a search twice as long from another seed found one lower by over 0.1 eV for 29 (18%), by 1.12 eV at most, and only a higher one for 25. It found one for 1 of the 2 that had none.", "In 14 random cases with no spin in the narrower cells, VASP's r²SCAN+rVV10 gave the saddles' heights over their two ends within 0.008 eV of this program's on average (1.0% of their mean size), and 0.04 eV at worst."], "outcome": "The top is a saddle that was converged on DFT's forces, with a negative curvature along its mode. DFT relaxations from its two sides gave the structures before and after it. Those could stop at 0.05 eV/Å, so either may be a shelf and no true minimum.", "top_above_the_reactants_eV": {"covered": {"rev-vdW-DF2": 1.04, "r²SCAN+rVV10": 1.04, "optB88-vdW": 1.1, "RPBE": 1.2, "range": "0.16 eV, 15% of their mean size (0.06 eV without RPBE)"}, "clean": {"rev-vdW-DF2": 0.92, "r²SCAN+rVV10": 0.95, "optB88-vdW": 0.94, "RPBE": 1.08}}, "top_above_the_free_molecule_eV": {"covered": {"rev-vdW-DF2": 0.19, "r²SCAN+rVV10": 0.05, "optB88-vdW": 0.24, "RPBE": 0.95, "range": "0.90 eV, 252% of their mean size (0.19 eV without RPBE)", "signs": "agree"}, "clean": {"rev-vdW-DF2": -0.03, "r²SCAN+rVV10": -0.17, "optB88-vdW": 0.03, "RPBE": 0.58}}, "top_above_the_products_eV": {"covered": {"rev-vdW-DF2": 1.22, "r²SCAN+rVV10": 1.28, "optB88-vdW": 1.25, "RPBE": 1.19, "range": "0.09 eV, 7% of their mean size (0.06 eV without RPBE)"}, "clean": {"rev-vdW-DF2": 1.33, "r²SCAN+rVV10": 1.41, "optB88-vdW": 1.37, "RPBE": 1.29}}, "reaction_energy_eV": {"covered": {"rev-vdW-DF2": -0.18, "r²SCAN+rVV10": -0.25, "optB88-vdW": -0.15, "RPBE": 0.01, "range": "0.26 eV, 176% of their mean size (0.10 eV without RPBE)", "signs": "too near zero to tell"}, "clean": {"rev-vdW-DF2": -0.41, "r²SCAN+rVV10": -0.46, "optB88-vdW": -0.42, "RPBE": -0.22}}, "rise_of_the_top_from_the_clean_face_eV": {"rev-vdW-DF2": 0.22, "r²SCAN+rVV10": 0.22, "optB88-vdW": 0.21, "RPBE": 0.37, "range": "0.16 eV, 63% of their mean size (0.01 eV without RPBE)", "signs": "agree"}, "rates": {"about": "By transition-state theory, at kT/h over the highest in free energy of the top and the two sides, with no tunnelling, diffusion or count of equivalent paths. Where two fragments meet, a constant is per site, and is to be multiplied by both coverages. The adsorbate's atoms vibrate harmonically on a rigid slab, with imaginary modes and those under 50 cm⁻¹ raised to that, which understates the entropy of what is loosely bound. They leave out the layer's own vibrations and the entropy of its arrangements.", "°C": [200, 300, 400], "forward": {"rev-vdW-DF2_zero_point_change_to_the_top_eV": -0.17, "rev-vdW-DF2_prefactor_over_the_top_at_300_°C_per_s": "1.5e+12", "log10_rate_constant_per_s": {"rev-vdW-DF2": [2.8, 4.5, 5.6], "r²SCAN+rVV10": [2.9, 4.5, 5.7], "optB88-vdW": [2.3, 4.0, 5.2], "RPBE": [1.2, 3.1, 4.5], "range": [1.7, 1.4, 1.2], "range_without_RPBE": [0.6, 0.5, 0.5]}}, "backward": {"rev-vdW-DF2_zero_point_change_to_the_top_eV": 0.01, "rev-vdW-DF2_prefactor_over_the_top_at_300_°C_per_s": "4.5e+12", "log10_rate_constant_per_s": {"rev-vdW-DF2": [-0.5, 1.8, 3.4], "r²SCAN+rVV10": [-1.2, 1.2, 2.9], "optB88-vdW": [-0.8, 1.6, 3.2], "RPBE": [-0.2, 2.0, 3.6], "range": [1.0, 0.8, 0.7], "range_without_RPBE": [0.7, 0.6, 0.5]}}, "from_the_gas": {"about": "Of an ideal gas that is trapped at every collision, and then either leaves or takes this step, on 15 sites a nm². It assumes a free way to where the path begins, which may be a ready hole in the layer, so the real chance may be orders of magnitude lower.", "collisions_per_site_and_s_at_10_Pa": [20000.0, 18000.0, 16000.0], "log10_chance_per_collision_if_the_way_in_is_free": {"rev-vdW-DF2": [-4.9, -4.6, -4.3], "r²SCAN+rVV10": [-3.4, -3.3, -3.3], "optB88-vdW": [-5.4, -5.0, -4.7], "RPBE": [-13.0, -11.2, -10.0], "range": [9.6, 7.9, 6.7], "range_without_RPBE": [2.0, 1.7, 1.4]}}}, "in_rev-vdW-DF2": {"apart": {"NH3*": "N to 1 Co", "H*": "H to 2 Co", "NH2*": "N to 1 Al and 1 Co"}, "along_the_path": {"before": {"eV_against_the_top_on_the_structures_mesh": -1.05, "parting_N1–H2_Å": 1.03, "bonded": "N to 1 Co"}, "top": {"eV_against_the_top_on_the_structures_mesh": 0.0, "parting_N1–H2_Å": 1.38, "bonded": "N to 1 Al and 1 Co; H to 1 Co"}, "after": {"eV_against_the_top_on_the_structures_mesh": -0.8, "parting_N1–H2_Å": 2.39, "bonded": "N to 1 Al and 1 Co; H to 1 Al and 1 Co"}}, "at_the_top": {"bonds_to_the_slab_Å": {"N1–Co(s)": [2.08], "N1–Al(s)": [2.09], "H2–Co(s)": [1.55]}, "own_bonds_Å": {"N1–H3": 1.03, "N1–H4": 1.03}, "bader_charge_e": -0.35, "bader_charges_e": {"N1": -1.21, "H2": 0.11, "H3": 0.37, "H4": 0.38}, "work_function_eV": {"the_layer_alone": 4.66, "with_it": 4.46}, "wavenumbers_cm-1": "1069i 213 253 365 441 627 912 1026 1482 1797 3295 3390", "to_the_nearest_spectators_Å": ["H4–Cl(l) 2.53", "H3–Al(l) 2.87", "H4–Al(l) 3.31"], "structure_Å": "N1 0.00 0.00 1.66; H2 -0.70 1.16 1.40; H3 -0.75 -0.41 2.23; H4 0.74 0.33 2.29; Al(s) 0.43 -1.28 0.07; Co(s) -0.40 1.00 -0.11; Cl(l) 2.49 -0.94 3.61; Al(l) -2.77 -2.40 1.72; Al(l) 3.96 -0.29 1.85"}}, "doubts": ["The barrier to getting through the layer from the gas has no estimate here, and may be what limits this step."], "run_times": ["a search for a fragment's layers with the learned potential PET-MAD (84 atoms): 1,362 s on 16 vCPUs (AMD EPYC).", "anneals by molecular dynamics, and relaxations with a learned potential, and not DFT (76 atoms): 79 s on one shared H100.", "relaxations with a learned potential, and not DFT (76 atoms): 1 s on one shared H100.", "rev-vdW-DF2 relaxation of a slab in our DFT code, 4 runs (76 atoms): 34 to 46 s each on 16 vCPUs (AMD EPYC).", "rev-vdW-DF2 single point on a slab in our DFT code, with a search for lower electronic states, 3 runs (76 to 80 atoms): 43 to 1,206 s each on 16 vCPUs (AMD EPYC, Intel Xeon).", "a search for a fragment's poses with the learned potential PET-MAD (68 atoms): 87 s on 16 vCPUs (AMD EPYC).", "a search for a step's saddles with the learned potential PET-MAD, 2 runs (68 to 80 atoms): 1,041 to 1,236 s each on 16 vCPUs (AMD EPYC).", "a search for a fragment's poses among spectators with the learned potential PET-MAD (80 atoms): 458 s on 16 vCPUs (Intel Xeon).", "rev-vdW-DF2 search for a saddle and its ends in our DFT code, with the learned potential PET-MAD choosing the steps (80 atoms): 1,001 s on 16 vCPUs (Intel Xeon).", "r²SCAN+rVV10 single point on a slab in our DFT code, with a search for lower electronic states, 2 runs (76 to 80 atoms): 124 to 194 s each on 16 vCPUs (AMD EPYC, Intel Xeon).", "optB88-vdW single point on a slab in our DFT code, with a search for lower electronic states, 2 runs (76 to 80 atoms): 55 to 108 s each on 16 vCPUs (AMD EPYC, Intel Xeon).", "RPBE single point on a slab in our DFT code, with a search for lower electronic states, 2 runs (76 to 80 atoms): 24 to 39 s each on 16 vCPUs (AMD EPYC, Intel Xeon).", "rev-vdW-DF2 force constants of an adsorbate by finite differences in our DFT code (80 atoms): 338 s on 16 vCPUs (AMD EPYC)."]}